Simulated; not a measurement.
{"formula": "NbCo10B3", "space_group": "Fm-3m", "property": "relaxed structure and formation energy", "method": {"name": "r²SCAN", "program": "dft", "known_error": "On magnetic metals in our tests, it missed measured formation enthalpies by 0.08 eV per atom and volumes by 2% on average. Its competing phases and elements may have used any of our builds. Put on one zero, their energies agreed within 0.13 meV per atom in nine of ten, but about one magnetic run in fifty ended in another state."}, "notes": ["A learned potential took the relaxation's first steps, and DFT finished it. No distortion of lower symmetry was looked for, except any that an order of spins or orbitals brings, so the crystal may be unstable against one.", "The hull is built from a list of measured and predicted phases of these elements, in the same method. Most of those were relaxed by a learned potential and then loosely by DFT, which in a few left the potential's cell as it was.", "In our tests the cohesive energies of 22 transition metals missed by 0.4 eV per atom on average, and a compound carries its elements' errors in proportion.", "The states at the Fermi level are averaged over about 0.1 eV.", "A label such as Co1 counts that element's sites, in the structure's order.", "The formation energy is relative to bcc Nb, ferromagnetic fcc Co (lower in r²SCAN than its usual form) and α-rhombohedral B.", "Our list of phases has no other structure of this formula, so none was compared.", "r²SCAN puts the magnetic metals Cr, Fe and Co too low in energy beside many of their compounds, so one that has been made can seem unstable, most of all where that element is among its competing phases. In our tests, the formation energies of CoSb, Co₂P, Zr₂Co, HfCo₂, FeGe, FeSi and Cr₃Si lay about 0.1 to 0.2 eV per atom above measured ones, but those of Pt's alloys with Cr or Fe (CrPt₃, FePt, FePt₃ and Fe₃Pt) lay about as far below.", "r²SCAN can give a metal moments that are too large, or that the real one lacks, and can choose the wrong order."], "values": {"formation_energy_eV_per_atom": -0.159, "energy_above_hull_meV_per_atom": 60, "cohesive_energy_eV_per_atom": 5.32, "band_gap_eV": 0.0, "states_at_fermi_level_per_eV_per_atom": 0.36, "unenhanced_sommerfeld_coefficient_mJ_per_K2_per_mol_of_atoms": 0.86, "density_g_per_cm3": 8.41, "volume_Å3_per_atom": 10.07, "magnetic_order": "ferromagnetic", "kind_of_order_is_decided_in_this_method": true, "net_moment_μB_per_formula_unit": 10.87, "dimensions_of_bonding": 3, "is_polar": false, "nearest_neighbours_Å": {"Co–B": 2.06, "Nb–Co": 2.41}, "neighbours": {"Nb": "16 Co (4 at 2.41 and 12 at 2.85 Å)", "Co1": "3 B at 2.06 Å, 1 Nb at 2.41 Å and 9 Co (3 at 2.42 and 6 at 2.59 Å)", "Co2": "2 B at 2.07 Å (152° apart), 9 Co (1 at 2.34, 4 at 2.51 and 4 at 2.59 Å) and 2 Nb at 2.85 Å", "B": "8 Co (4 at 2.06 and 4 at 2.07 Å) [BCo₈ square antiprism]"}, "lowest_mixture_of_other_formulas": [{"formula": "Co", "share_of_atoms": 0.571}, {"formula": "NbCoB2", "space_group": "Pnma", "share_of_atoms": 0.286, "formation_energy_eV_per_atom": -0.622, "structure_is_from": "our own calculations"}, {"formula": "CoB", "space_group": "Pnma", "share_of_atoms": 0.143, "formation_energy_eV_per_atom": -0.287, "structure_is_from": "the Materials Project"}], "energy_above_that_mixture_meV_per_atom": 60}, "structure": {"cell": {"a": 10.41}, "sites": [["Nb", "8c", 0.25, 0.25, 0.25], ["Co", "32f", 0.3836, 0.3836, 0.3836], ["Co", "48h", 0, 0.1706, 0.1706], ["B", "24e", 0.2736, 0, 0]], "relaxed_in": "r²SCAN", "before_relaxation": {"source": "a calculated one from the Alexandria database", "space_group": "Fm-3m", "cell": {"a": 10.467}, "sites": [["Nb", "8c", 0.25, 0.25, 0.25], ["Co", "32f", 0.3836, 0.3836, 0.3836], ["Co", "48h", 0, 0.1687, 0.1687], ["B", "24e", 0.2731, 0, 0]]}}, "run_times": {"relaxation_and_ground_state": ["The learned potential PET-OMat, first guess at the structure, which DFT may not use (28 atoms): 12 s on 4 vCPUs (AMD EPYC).", "r²SCAN single point, 5 runs (28 atoms): from 17 s (3×3×3 k-mesh, spin-polarised) to 62 s (5×5×5 k-mesh, spin-polarised, light settings) on 4 vCPUs (Intel Xeon), summing to 2.9 min.", "r²SCAN single point, 8 runs (spin-polarised): from 18 s (28 atoms, 5×5×5 k-mesh, light settings) to 1.9 min (56 atoms, 64 k-points, light settings) on 16 vCPUs (Intel Xeon), summing to 7.9 min.", "r²SCAN relaxation, 2 runs (spin-polarised): 36 s (28 atoms, 5×5×5 k-mesh, 6 steps) and 2.4 min (56 atoms, 64 k-points, 7 steps) on 16 vCPUs (Intel Xeon).", "r²SCAN single point (28 atoms, 5×5×5 k-mesh, spin-polarised, light settings): 7.9 min on 32 vCPUs (Intel Xeon).", "r²SCAN single point with band energies (28 atoms, 7×7×7 k-mesh, bands at 47 k-points, spin-polarised): 43 s on 16 vCPUs (Intel Xeon).", "Together these used 7.5 vCPU-hours."]}}